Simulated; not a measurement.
{"formula": "GaAs", "space_group": "F-43m", "property": "a dopant's or impurity's charge states, levels and formation energy", "of": {"defect": "interstitial Na"}, "series": ["Guests between the atoms in GaAs (F-43m)", "Na between the atoms in different crystals"], "results": {"r²SCAN": {"method": {"name": "r²SCAN supercell at one k-point, searched from several starting structures in PBEsol, corrected for its size, and set against HSE06's band edges, with the energies of the states that are stable or nearly so from a larger supercell of 128 atoms at four k-points", "program": "VASP 6.6.1 for the supercells and the alignment of the band edges, and our DFT code for the host's permittivities, gap in HSE06 and competing phases, with our own scripts for the search, the relaxations and the size correction", "known_error": "As it's run here, against 10 measured levels of interstitials (all in Si or Ge), this method was 0.08 eV off on average, or 7% of the gap (18% at worst), where guessing mid-gap is 27% off. Any that it didn't find in the gap (2) count as at its edge. That passed our mark. The tests of the method as it's run here weren't blind: the calculation, and our rules for which values count, were refined after results on those cases had been seen, though nothing was fitted to them. Formation energies were checked only for 8 interstitial 3d metals in Si, and were 0.43 eV (16%) from measured ones on average, and mostly too low.", "formation_energies": "They are VASP's, all raised by 0.04 eV, which is our DFT code's difference from it on single points at a charge of +1, each with its own elements. That is because VASP's PAW files here are lighter."}, "values": {"host_band_gap_in_HSE06_eV": 1.36, "stable_charges": [1, 0], "transition_levels": [{"charges": "+1/0", "rests_on": "a hydrogen-like model with r²SCAN's band mass", "above_valence_band_eV": 1.35, "below_conduction_band_eV": 0.01, "kind": "shallow donor"}], "formation_energy_with_fermi_level_at_valence_band_top_eV": {"+1": 0.55, "0": 1.9}, "formation_energy_with_fermi_level_in_mid_gap_eV": 1.23, "growth_for_these_energies": {"favours_the_defect": "most", "chemical_potentials_from_elements_at_0_K_eV": {"Na": -0.61}, "in_equilibrium_with": ["solid NaGaAs (structure by analogy)"]}}, "bader_charges": {"method": "Bader's partition of r²SCAN's density in our DFT code, on VASP's structures and spins, in units of e. They are usually much smaller than formal charges.", "by_the_cell's_charge": {"+1": {"guest": 0.8, "nearest_neighbours": [{"element": "Ga", "count": 4, "mean_charge": 0.69, "in_the_perfect_crystal": 0.77}, {"element": "As", "count": 6, "mean_charge": -0.81, "in_the_perfect_crystal": -0.77}]}}}, "second_code": {"method": "Our DFT code repeated the stable states in r²SCAN as single points on VASP's structures and spins, with its own PAW files and its own energies of the elements. It then searched each for a lower electronic state, with the spin free and the atoms held. The structures, the band edges, any change in a larger supercell and any hydrogen-like estimate are taken from the first calculation, so those aren't checked.", "formation_energy_from_the_elements_in_mid_gap": {"VASP_eV": 0.58, "dft_eV": 0.62, "difference_as_percent": 6.2}, "search_by_charge": {"+1": "It found no state more than 0.05 eV lower."}}}, "HSE06": {"method": {"name": "HSE06 supercell at one k-point, with the atoms relaxed from where r²SCAN left them after a search in PBEsol, and corrected for its size, with r²SCAN's changes of energy in a larger supercell of 128 atoms at four k-points", "program": "Our DFT code, after the semilocal runs in VASP 6.6.1, with our own scripts for the search, the relaxations and the size correction", "known_error": "As it's run here, against 9 measured levels of interstitials (all in Si or Ge), this method was 0.13 eV off on average, or 12% of the gap (28% at worst), where guessing mid-gap is 26% off. Any that it didn't find in the gap (2) count as at its edge. That missed our pass mark, since it lacked over a fifth of the levels. It gave no value for 1 more. The tests of the method as it's run here weren't blind: the calculation, and our rules for which values count, were refined after results on those cases had been seen, though nothing was fitted to them."}, "values": {"host_band_gap_eV": 1.36, "stable_charges": [1, 0], "transition_levels": [{"charges": "+1/0", "rests_on": "a hydrogen-like model with r²SCAN's band mass", "above_valence_band_eV": 1.36, "below_conduction_band_eV": 0.0, "kind": "shallow donor"}]}}, "DD-RSH-CAM": {"method": {"name": "DD-RSH-CAM supercell at one k-point, with the atoms relaxed from where r²SCAN left them after a search in PBEsol, and corrected for its size, with r²SCAN's changes of energy in a larger supercell of 128 atoms at four k-points", "program": "Our DFT code, after the semilocal runs in VASP 6.6.1, with our own scripts for the search, the relaxations and the size correction", "known_error": "As it's run here, against 9 measured levels of interstitials (all in Si or Ge), this method was 0.23 eV off on average, or 20% of the gap (54% at worst), and mostly too high, where guessing mid-gap is 26% off. Any that it didn't find in the gap (2) count as at its edge. That missed our pass mark, since it lacked over a fifth of the levels. It gave no value for 1 more. The tests of the method as it's run here weren't blind: the calculation, and our rules for which values count, were refined after results on those cases had been seen, though nothing was fitted to them."}, "values": {"host_band_gap_eV": 1.57, "stable_charges": [1, 0], "transition_levels": [{"charges": "+1/0", "rests_on": "a hydrogen-like model with r²SCAN's band mass", "above_valence_band_eV": 1.57, "below_conduction_band_eV": 0.0, "kind": "shallow donor"}]}}}, "agreement": "The functionals r²SCAN, HSE06 and DD-RSH-CAM agree that this defect can turn positive (a donor level), and that it is stable at a charge of +1 and 0. A level counts here however deep it is, and needn't dope the crystal. The one level that can be compared is (+1/0): r²SCAN, HSE06 and DD-RSH-CAM make it shallow by the same hydrogen-like model, and differ by 1% of the gap. These results aren't independent: the hybrids start from r²SCAN's structures and spins, or from each other's, and try no other charge, and r²SCAN takes HSE06's band edges.", "formation_energy_from_the_elements_in_mid_gap": {"about": "The guest comes from its element at 0 K, and any atom that it replaces returns to its own, so no compound limits their chemical potentials. The Fermi level is in the middle of HSE06's gap, and each method has its own lowest charge there. The elements have r²SCAN's structures and magnetic orders in each method, but for weak moments and moves worth under 0.05 eV, and any change that r²SCAN found in a larger supercell is added in each. Unless it's noted otherwise, the r²SCAN and rev-vdW-DF2 values are VASP's, shifted by our DFT code's difference from it on single points in r²SCAN. The HSE06 value comes from the same code and supercells as its levels, with no dispersion forces. The rev-vdW-DF2 value comes from single points in VASP on r²SCAN's structures and spins, at each charge within 0.5 eV of the lowest in r²SCAN. HSE06's and rev-vdW-DF2's formation energies haven't been checked against measurements.", "r²SCAN": {"program": "VASP, shifted towards our DFT code", "charge": 1, "energy_eV": 0.62}, "HSE06": {"program": "our DFT code", "charge": 1, "energy_eV": 0.77, "by_charge_with_fermi_level_at_valence_band_top_eV": {"+1": 0.09}}, "rev-vdW-DF2": {"program": "VASP, shifted towards our DFT code", "charge": 1, "energy_eV": 0.77}, "agreement": {"on_the_sign": "they agree", "spread_eV": 0.15, "spread_as_percent_of_the_mean_size": 21}}, "explaining_quantities": {"about": "These are for the first supercell, and the charges that came out stable, except those whose energy is only an estimate. Each functional relaxes from the last one's structure, and stops once it's predicted to gain under 8 meV more (16 in r²SCAN, after its first step), so distances may be a few hundredths of an Å off its own minimum, or still the last one's. One k-point can split bonds that should be equal, by as much as 6% for a soft centre in a narrow gap, and so a splitting of that size doesn't show a real distortion. A guest's move off its site may be false too. Orbitals are Kohn–Sham ones at the supercell's one k-point, which misses the band edges, and count from that functional's own valence-band top with no correction for the cell's charge, so they aren't transition levels. The nearest atoms needn't all be bonded.", "host_band_edges_on_r²SCAN's_structure_with_the_mean_potentials_aligned": {"r²SCAN": {"valence_band_top_eV": 0.0, "conduction_band_bottom_eV": 0.93}, "HSE06": {"valence_band_top_eV": -0.17, "conduction_band_bottom_eV": 1.19}}, "host_static_permittivity_in_r²SCAN_principal_values": [13.6, 13.6, 13.6], "r²SCAN": {"moments_and_shares": "within VASP's atomic spheres", "by_charge": {"+1": {"nearest_atoms_Å": {"Ga": [2.61, 2.61, 2.63, 2.63], "As": [2.85, 2.86, 2.86, 2.86, 2.86, 2.87]}, "largest_move_of_a_host_atom_Å": 0.18, "the_cell's_moment_μB": 0, "highest_filled_orbital": {"eV": -0.16, "percent_on_the_guest": 0}, "lowest_empty_orbital": {"eV": 1.79, "percent_on_the_guest": 0}}}}, "HSE06": {"moments_and_shares": "Hirshfeld's and Voronoi's, in our DFT code", "by_charge": {"+1": {"nearest_atoms_Å": {"Ga": [2.63, 2.63, 2.64, 2.64], "As": [2.85, 2.85, 2.85, 2.85, 2.85, 2.86]}, "largest_move_of_a_host_atom_Å": 0.19, "the_cell's_moment_μB": 0, "highest_filled_orbital": {"eV": -0.22, "percent_on_the_guest": 0}, "lowest_empty_orbital": {"eV": 2.24, "percent_on_the_guest": 1}}}}, "DD-RSH-CAM": {"moments_and_shares": "Hirshfeld's and Voronoi's, in our DFT code", "by_charge": {"+1": {"nearest_atoms_Å": {"Ga": [2.63, 2.63, 2.64, 2.64], "As": [2.84, 2.84, 2.84, 2.84, 2.85, 2.85]}, "largest_move_of_a_host_atom_Å": 0.19, "the_cell's_moment_μB": 0, "highest_filled_orbital": {"eV": -0.21, "percent_on_the_guest": 0}, "lowest_empty_orbital": {"eV": 2.31, "percent_on_the_guest": 1}}}}}, "structure": {"host": {"relaxed_in": "r²SCAN", "relaxed_by": "our DFT code", "cell": {"a": 5.668}, "sites": [["Ga", "4a", 0, 0, 0], ["As", "4c", 0.25, 0.25, 0.25]], "starting_structure": "a measured one from the Crystallography Open Database"}, "defect_in_r²SCAN": {"supercell_vectors_Å": [[-8.502, 0.0, 8.502], [0.0, 8.502, 8.502], [-8.502, 8.502, 0.0]], "the_16_nearest_atoms_from_the_guest_by_charge_Å": {"+1": [["Ga", -1.51, -1.51, 1.51], ["Ga", 1.51, -1.52, -1.51], ["Ga", 1.52, 1.51, 1.51], ["Ga", -1.51, 1.51, -1.52], ["As", 0.0, 2.85, 0.0], ["As", -2.86, 0.0, 0.0], ["As", 0.01, 0.0, 2.86], ["As", 0.0, -0.01, -2.86], ["As", 2.86, -0.01, 0.0], ["As", 0.0, -2.87, 0.0], ["Ga", -1.42, 4.25, 1.42], ["Ga", 1.43, 4.25, -1.43], ["Ga", -4.26, 1.42, 1.43], ["Ga", -1.42, 1.42, 4.26], ["Ga", -4.25, -1.43, -1.43], ["Ga", 4.26, 1.42, -1.43]]}}}, "notes": {"on all the methods": ["Charges from +1 to −1 were calculated, in a supercell of 54 atoms whose images lie 12.0 Å apart. There, at one mean-value k-point, away from Γ, VASP relaxed 20 defect structures with PBEsol, and then, with r²SCAN, the best at each charge that the defect held. A relaxation stops, often at its first step in the second functional, once it is predicted to gain under 4 meV more in the first or 8 meV in the second (16 after its first step), and that gain is counted. One that runs out of steps may have up to 50 meV left. The size correction (after Kumagai and Oba) uses a static permittivity of 13.6. Of the structures in PBEsol, 12 began from random places, at a charge of +1. Where PBEsol left other forms near the best there, the lowest few were relaxed in r²SCAN too. That stage found no clearly lower state that is counted.", "Only its likeliest places and some random ones were calculated, so a lower one may have been missed.", "A guest that takes a host atom's site, and leaves that atom between the others, can count as this defect too, but the search often misses such forms. The values aren't compared with those of the two as separate defects, which may cost less.", "Only the nearest neighbours are listed, so longer bonds may be left out.", "Every value leaves out spin–orbit coupling, which in r²SCAN narrows the host's gap by 0.11 eV (11%).", "The host was relaxed with its symmetry kept. On a coarser k-mesh that both codes took, VASP's gap with the supercell's PAW files differs from our DFT code's in HSE06 by −0.016 eV (−1.2%), and in DD-RSH-CAM by −0.075 eV (−4.7%). The conduction-band bottom is set by our DFT code's gap, so depths below it from VASP's cells would change by as much against VASP's own.", "DD-RSH-CAM's share of exact exchange comes from the electronic permittivity in r²SCAN, and wasn't made self-consistent. Fitted to the screening in the random-phase approximation on r²SCAN's bands, its inverse range is 1.20 Å⁻¹.", "The search can still miss a lower structure. In 91 settled defects of a random sample, twelve further random starting structures at each charge that they held lowered the least energy at some Fermi level by over 0.1 eV in 11, in r²SCAN's first supercell. The median of those falls was 0.4 eV (17% of the gap), and the largest 1.9 eV. Counting unstable charges too, 27 of 424 states fell by over 0.1 eV. This record's values include no such further random structures.", "To scale any error here, 0.1 eV is 7.4% of this crystal's gap in HSE06. The tests and other runs of ours that the methods' notes cite mostly used earlier builds of the programs."], "on r²SCAN": ["Aligned by the mean electrostatic potential, HSE06's valence-band top lies 0.17 eV below r²SCAN's, and its conduction-band bottom 0.25 eV above r²SCAN's, whose gap is 0.93 eV with the supercell's settings. Unless it is said below, a deep level stays put while those edges move, so its depth changes by that edge's shift.", "With r²SCAN, VASP also relaxed the states that are stable or nearly so in a larger supercell, of 128 atoms whose images lie 16.0 Å apart, and corrected them likewise. That changed their energies by −0.03 eV at +1. In that cell they and the perfect crystal were last relaxed with four k-points in place of one, which by itself changed their energies by up to 0.01 eV. The results include those changes, while the structures are the first cell's. Any other charge takes the change of the nearest one that was repeated. Counting from the valence-band top, the first cell alone gave (+1/0) shallow, under 0.01 eV from the conduction-band bottom by a hydrogen-like model.", "The level (+1/0) is shallow: no deeper state of its electron was found by a search that began in PBEsol, and a hydrogen-like model with a calculated band mass of 0.072 free-electron masses binds it by under 0.01 eV.", "At a charge of +1, it has 4 Ga at 2.62 Å and 6 As at 2.86 Å.", "From its element at 0 K, whatever else that would form, it costs 0.61 eV less.", "The chemical potentials rest on energies at 0 K in r²SCAN, by our DFT code, of the elements, the host and any competing phases, each relaxed within its symmetry and searched for lower magnetic states in small cells. Those phases were picked from lists of known and predicted crystals by earlier calculations and learned potentials' estimates, so one may have been missed. Unmeasured cells that seem to be only the host with a little of the guest weren't counted.", "The potentials depend on a compound of which our lists have no measured structure. If it isn't really so stable, the defect would usually cost less."], "on HSE06": ["Our DFT code then relaxed the perfect cell and two of the defect's structures in HSE06, on the same lattice. The perfect cell's atoms hardly moved. The valence-band top is the perfect cell's highest level, moved by HSE06's step from its k-point to the true top, and the gap of 1.4 eV is HSE06's by our DFT code.", "At each structure's end our DFT code searched for a lower electronic state, with the net spin free. The atoms were held in that search, so it can miss a state that is lower only once they have moved. For the states that count it found none more than 0.03 eV lower.", "With r²SCAN, VASP also relaxed the states that are stable or nearly so in a larger supercell, of 128 atoms whose images lie 16.0 Å apart, and corrected them likewise. That changed their energies by −0.03 eV at +1. In that cell they and the perfect crystal were last relaxed with four k-points in place of one, which by itself changed their energies by up to 0.01 eV. HSE06 wasn't run in that cell, and its energies at those charges are given the same changes. Any other charge takes the change of the nearest one that was repeated.", "As the Fermi level rises through the gap, the defect's charge goes from +1 to 0. (+1/0) is shallow: no deeper state of its electron was found, and a hydrogen-like model with a calculated band mass of 0.072 free-electron masses binds it by under 0.01 eV. No negative state was found to be stable in the gap.", "Counting from the valence-band top, the study from r²SCAN's energies, in the same gap, has (+1/0) shallow, under 0.01 eV from the conduction-band bottom by a hydrogen-like model.", "At a charge of +1, it has 4 Ga at 2.63 Å and 6 As at 2.85 Å.", "In HSE06 some of the charge is in a band at a charge of 0, so that state is left out.", "The defect's own relaxation in HSE06 gained 0.01 eV at +1.", "These further numbers aren't settled. A state at a charge of 0 isn't counted, since some of the charge is in a band. If it is counted, then by HSE06's own states, at +1 and 0, (+1/0) lies 0.66 eV inside the conduction band. The energy of so spread an electron depends on the cell. At its one k-point, the perfect crystal's lowest empty level lies 0.95 eV above the conduction-band bottom, and the electron gains up to 0.11 eV by exchange with itself.", "A shallow level's depth isn't the hybrid's own, since the model takes the mass and permittivity that the study in r²SCAN used."], "on DD-RSH-CAM": ["Our DFT code then relaxed the perfect cell and two of the defect's structures in DD-RSH-CAM, on the same lattice. The perfect cell's atoms hardly moved. The valence-band top is the perfect cell's highest level, moved by DD-RSH-CAM's step from its k-point to the true top, and the gap of 1.6 eV is DD-RSH-CAM's by our DFT code. DD-RSH-CAM's share of exact exchange falls from 100% at short range to 9% at long range, which is the inverse of the crystal's electronic permittivity, and is half way between at 0.4 Å.", "At each structure's end our DFT code searched for a lower electronic state, with the net spin free. The atoms were held in that search, so it can miss a state that is lower only once they have moved. For the states that count it found none more than 0.03 eV lower.", "With r²SCAN, VASP also relaxed the states that are stable or nearly so in a larger supercell, of 128 atoms whose images lie 16.0 Å apart, and corrected them likewise. That changed their energies by −0.03 eV at +1. In that cell they and the perfect crystal were last relaxed with four k-points in place of one, which by itself changed their energies by up to 0.01 eV. DD-RSH-CAM wasn't run in that cell, and its energies at those charges are given the same changes. Any other charge takes the change of the nearest one that was repeated.", "As the Fermi level rises through the gap, the defect's charge goes from +1 to 0. (+1/0) is shallow: no deeper state of its electron was found, and a hydrogen-like model with a calculated band mass of 0.072 free-electron masses binds it by under 0.01 eV. No negative state was found to be stable in the gap.", "Counting from the valence-band top, the study from r²SCAN's energies, in HSE06's gap of 1.4 eV, has (+1/0) shallow, under 0.01 eV from the conduction-band bottom by a hydrogen-like model.", "At a charge of +1, it has 4 Ga at 2.64 Å and 6 As at 2.84 Å.", "In DD-RSH-CAM some of the charge is in a band at a charge of 0, so that state is left out.", "The defect's own relaxation in DD-RSH-CAM gained 0.01 eV at +1.", "These further numbers aren't settled. A state at a charge of 0 isn't counted, since some of the charge is in a band. If it is counted, then by DD-RSH-CAM's own states, at +1 and 0, (+1/0) lies 0.46 eV inside the conduction band. The energy of so spread an electron depends on the cell. At its one k-point, the perfect crystal's lowest empty level lies 0.83 eV above the conduction-band bottom, and the electron gains up to 0.15 eV by exchange with itself.", "A shallow level's depth isn't the hybrid's own, since the model takes the mass and permittivity that the study in r²SCAN used."]}, "run_times": ["HSE06 single point, with a search for lower states, in our DFT code (54 atoms): 153 s on 8 vCPUs (AMD EPYC).", "HSE06 relaxation, with a search for lower states, in our DFT code (54 atoms): 97 s on 8 vCPUs (AMD EPYC).", "HSE06 band edges of the host in our DFT code (2 atoms): 4 s on 16 vCPUs (AMD EPYC).", "HSE06 relaxation, with a search for lower states, in our DFT code, 2 runs (55 atoms): 12 to 21 s each on one H200.", "DD-RSH-CAM single point, with a search for lower states, in our DFT code (54 atoms): 197 s on 8 vCPUs (AMD EPYC).", "DD-RSH-CAM relaxation, with a search for lower states, in our DFT code (54 atoms): 93 s on 8 vCPUs (AMD EPYC).", "DD-RSH-CAM band edges of the host in our DFT code (2 atoms): 6 s on 16 vCPUs (AMD EPYC).", "DD-RSH-CAM relaxation, with a search for lower states, in our DFT code, 2 runs (55 atoms): 20 to 34 s each on one H200.", "HSE06 single point of a reference in our DFT code (1 atoms): 14 s on 8 vCPUs (AMD EPYC).", "r²SCAN single point, with a search for lower states, in our DFT code, 2 runs (54 to 55 atoms): 32 to 85 s each on 8 vCPUs (AMD EPYC, Intel Xeon).", "r²SCAN single point of a reference in our DFT code (1 atoms): 5 s on 8 vCPUs (Intel Xeon)."]}